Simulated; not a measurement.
{"formula": "MnPdCu6", "space_group": "P-6m2", "property": "orbital make-up of the electronic states", "method": {"name": "r²SCAN, with Löwdin's projections of the states", "program": "our DFT code", "known_error": "In our tests on 61 crystals, our DFT code and VASP agreed within 0.05 eV on a centre and 1 point on a share nine times in ten, but another choice of orbitals often changes a share by 10 to 60% of itself, and typically moves a centre by 0.1 eV, or by 0.3 for an early metal's d and 0.7 for a metal's p."}, "notes": ["Our DFT code projects the states on free atoms' orbitals, made orthogonal by Löwdin's method, and our own script averages over energy, so counts and shares are approximate.", "A shell's centre is the mean energy of the middle 80% of its filled states, over all its element's atoms, and its marks are the means around their 10% and 90% points. Its count includes its share of the bonds, so a formally empty shell has one too.", "Energies are from the Fermi level, and states are counted down to −12 eV. A shell may have gaps between its marks, so its centre is a mean and needn't be a level. Weight in a distant band can pull a mark far out, and the centre too.", "Densities of states are of both spins, and are converged to about 5%, except beside narrow peaks and in dips. Those at the Fermi level are averaged over about 0.1 eV, so beside a steep edge they take in its tail.", "The remaining notes are on the crystal's structure and ground state.", "r²SCAN can give a metal moments that are too large, or that the real one lacks, and can choose the wrong order."], "caution": "Some of these results are doubtful; see the notes after them.", "structure": {"cell": {"a": 5.209, "c": 4.216}, "sites": [["Mn", "1a", 0, 0, 0], ["Pd", "1d", "1/3", "2/3", 0.5], ["Cu", "3j", 0.5035, 0.4965, 0], ["Cu", "3k", 0.8301, 0.1699, 0.5]], "relaxed_in": "r²SCAN", "starting_structure": "a calculated one from the Alexandria database"}, "values": {"filled_shells": {"Mn 3d": {"electrons_per_atom": 5.5, "centre_eV": -3.53, "lower_mark_eV": -5.2, "upper_mark_eV": -1.7}, "Pd 4d": {"electrons_per_atom": 9.5, "centre_eV": -3.2, "lower_mark_eV": -5.2, "upper_mark_eV": -1.3}, "Cu 3d": {"electrons_per_atom": 9.8, "centre_eV": -2.98, "lower_mark_eV": -4.5, "upper_mark_eV": -1.7}}, "states_at_the_fermi_level_per_eV_per_atom": 0.36, "mean_states_per_eV_per_atom_in_ranges_from_the_fermi_level": {"−1.5 to 0 eV": 0.56, "−0.3 to 0 eV": 0.37, "0 to 0.3 eV": 0.34, "0 to 1.5 eV": 0.41}, "shares_at_the_fermi_level_percent": {"Cu 3d": 22, "Mn 3d": 14, "Pd 4d": 8, "the rest": 55}, "states_at_the_fermi_level_per_eV_per_atom_of_its_element": {"Mn 3d": 0.41, "Pd 4d": 0.24, "Cu 3d": 0.11}}, "ground_state": {"method": "r²SCAN", "program": "our DFT code", "energy_above_hull_meV_per_atom": 97, "magnetic_order": "ferromagnetic", "kind_of_order_is_decided_in_this_method": false}, "notes_on_the_results": {"notes": ["Within 1.5 eV of the Fermi level the density of states, per eV and atom and averaged over about 0.1 eV, is highest (1.71) at the lower end of that range. Within 1.5 eV of the Fermi level it is lowest (0.25) at +1.25 eV.", "The rest of the states lies in shells that aren't named, such as most elements' outer s, or in no orbital, as between the atoms. At the Fermi level it is so large that the named shells are a poor description. Most metals' empty p shells aren't projected on, so their neighbours' counts and shares take in part of that weight.", "The remaining notes are on the crystal's structure and ground state.", "The magnetic order is undecided, since the lowest states are too close to rank with confidence.", "A non-collinear magnetic order, of which none was calculated, is likely to be lower."]}, "run_times": {"this_property": ["Our DFT code, r²SCAN single point with density of states (8 atoms, 576 k-points, 3,600-point k-mesh for the density of states, spin-polarised): 76 s on 16 vCPUs (Intel Xeon)."]}}